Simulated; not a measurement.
{"formula": "CuGaIBr3", "space_group": "P1", "property": "band gap", "method": {"name": "HSE06, without phonons or spin–orbit coupling, but for the values that name the coupling", "program": "dft", "known_error": "In our tests on 80 compounds of Cu or Ag, HSE06 missed the measured gap by 0.35 eV on average, and was usually too narrow."}, "notes": ["The change that spin–orbit coupling makes to the gap is from HSE06 made self-consistent with it.", "The remaining notes are on the crystal's structure and ground state.", "r²SCAN binds monovalent Cu in halides too weakly against divalent Cu and the metal, by 0.3 to 0.5 eV for each Cu atom in our tests against measurement. So it makes the real CuCl, CuBr and CuI unstable, and halides with less Cu too stable."], "values": {"band_gap_eV": 3.25, "gap_type": "direct", "valence_top_at": "Γ", "conduction_bottom_at": "Γ", "least_direct_gap_eV": 3.25, "band_gap_with_spin_orbit_eV": 3.13, "least_direct_gap_with_spin_orbit_eV": 3.13}, "structure": {"cell": {"a": 5.716, "b": 5.79, "c": 6.689, "alpha": 66.25, "beta": 65.27, "gamma": 90.48}, "sites": [["Cu", "1a", 0, 0, 0], ["Ga", "1a", 0.743, 0.2395, 0.505], ["I", "1a", 0.1403, 0.6149, 0.2464], ["Br", "1a", 0.383, 0.3592, 0.7544], ["Br", "1a", 0.6235, 0.1241, 0.2543], ["Br", "1a", 0.8565, 0.8813, 0.7505]], "relaxed_in": "r²SCAN+rVV10", "starting_structure": "a calculated one from the Open Quantum Materials Database"}, "ground_state": {"method": "r²SCAN+rVV10", "program": "dft", "energy_above_hull_meV_per_atom": 4, "band_gap_eV": 2.1, "band_gap_with_spin_orbit_eV": 2.06, "magnetic_order": "none"}, "run_times": {"this_property": ["HSE06 single point with band energies (6 atoms, 4×4×4 k-mesh, bands at 1 k-point): 15 s on 16 vCPUs (Intel Xeon).", "HSE06 single point (6 atoms, 3×3×3 k-mesh): 5 s on 16 vCPUs (AMD EPYC).", "HSE06+SOC single point (6 atoms, 3×3×3 k-mesh): 90 s on 16 vCPUs (Intel Xeon).", "Together these used 29 vCPU-minutes."]}}